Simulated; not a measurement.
{"film": "Ru", "face": "Ru(0001)", "precursor": "Ru(CH2CHCH2)2(cod)", "co_reactants": ["H2O"], "abbreviations": {"cod": "1,5-cyclooctadiene, C8H12"}, "about": "A calculated cycle of thermal atomic layer deposition (ALD), in growth on one face of the film itself, so it says nothing of nucleation on another material. Its values are calculated, and use a measurement only where they say so. The precursor and the process may never have been tried, and volatility wasn't calculated. * marks an adsorbed species, (g) a gas and (s) a solid. Formulas show which atoms are joined, and no multiple bonds.", "caveat": "In rev-vdW-DF2's tests of this slab with Cl, CO and an adatom, a finer k-mesh than the energies' moved an energy of adsorption by up to 0.01 eV (0.5%), a wider cell (where the site was the same) by 0.01 eV (0.6%), and more held layers by 0.07 eV (3.3%), where the percentages are of those energies' mean size.", "series": ["Thermal ALD on Ru(0001) with H2O, in which the metal's precursor changes", "Thermal ALD on Ru(0001) from Ru(CH2CHCH2)2(cod), in which the co-reactant changes", "Thermal ALD from Ru(CH2CHCH2)2(cod) and H2O, in which the film or its face changes"], "conditions": "Ru(CH2CHCH2)2(cod) at 10 Pa for 2 s, then H2O at 100 Pa for 10 s, each followed by 5 s in vacuum.", "method": {"slab": "The slab was cut from the crystal at rev-vdW-DF2's lattice (a = 2.711, c = 4.276 Å), and is 6.4 Å thick, with its lowest 50% of atoms held.", "dft": "Plane-wave PAW DFT in our DFT code. Each adsorbed fragment and each step was calculated alone on a slab about 11 to 14 Å wide. Learned potentials proposed poses and paths, and rev-vdW-DF2 gave the structures and the adsorbates' harmonic vibrations. r²SCAN+rVV10, optB88-vdW and RPBE are single points on those. optB88-vdW is close kin to rev-vdW-DF2, so their agreement shows little. RPBE has no dispersion, and can leave a molecule unbound on those structures, which acts as a false barrier to its landing, so its kinetics means little for bulky precursors.", "network": "The steps were listed by rule: the loss of each ligand, the scissions of small fragments, chosen transfers of H and of ligands, and the ways to volatile products. A step outside that list may be faster. A metal complex or silane that any of our cycles doses is taken only in the pose in which it lands, even where a step makes it on the face. Some have a form that is lower by 0.2 to about 2 eV, so such a step can be far too slow. A larger ligand breaks down only by the one or two routes that a rough search with the learned potential PET-MAD found easiest, and takes H in one order. That choice matters: for one Ru precursor, adding other cycles' carbon fragments cut the growth 7 to 600 times, and the precursor's own deposition thousands of times.", "rates": "Harmonic transition-state theory, on the adsorbates' own modes less a saddle's lowest, with those under 50 cm⁻¹ raised to that, and ideal gases with their full entropy. There's no tunnelling, and equivalent paths count once. Diffusion and a molecule's landing in its adsorbed state are assumed to have no barrier. An atom joins or leaves a solid, with no barrier, as a bare adatom. On a flat face a lone one usually lies well above the solid, so the last ligand may leave more easily at a real step or island. A metal atom can also do so with one of the face's O, as at a kink, and in a further run with one halogen. Either can give etching, which may or may not be real. Where DFT's layers of a compound film's own elements, or of Al or Zn, gather into islands, atoms also pass straight between those and the solids, which can speed etching as well as growth, though a step's values are a lone adatom's. Other atoms first have to leave theirs.", "simulation": "Our own mean-field rate equations, with 15 sites a nm² and nothing fitted to measurements, ran from the clean face for up to 100 cycles. Residues can go on building up for thousands, so even a growth that isn't marked as still changing may later fall, or stop. By-products never return, one with a metal, Si or B but no C or H leaves no faster than its vapour pressure in that functional allows (where it isn't also a reactant, and the calculated solids and 100 Pa of O2 can make it up; RPBE's is often many powers of ten above the others', and can give false etching), and the face keeps its structure. In a cycle, residues stay on top and block the face, and a solid that their chemical potentials favour is only noted. The precursor was also run by itself, on the steps that all its cycles on this face share, and once more with its metal's carbides, nitrides, oxides and phosphides free to grow and one atomic layer of the film within reach. Any carbon of its own can also become graphite, with no barrier, in a third such run, and in no other. In those three its own O, and its N except on a nitride, are crowded as its other fragments are. No other solid has a surface of its own, so the model can miss the growth of an oxide that ends a real window. The cycles ended sooner only where they repeated exactly, or were very slow to integrate. Any others are marked as still changing if their deposit varied by over 5% plus 0.005 atoms a nm² in the last 30, unless they swing. A swing's mean can depend on the time steps. Bare foreign adatoms that are under 1e-20 a site name no solid, unless the face also holds islands of them, or bare carbon chains.", "crowding": "A fragment's binding weakens as in DFT's layers of it, or of one with the same two or more atoms other than H, and steeply beyond the densest, which a small cell can make too sharp for a large ligand. Any other, and NH3, is raised by the layer's spreading pressure times its van der Waals footprint, and if it's volatile by at most its binding. Any attraction in DFT's layers is left out, unless single atoms gather into islands. A gas with a calculated vapour pressure counts as volatile above 1e-4 Pa, a sharp switch that can itself start or stop the growth. Only this cycle's own layers lend their curves, so another cycle on this face may crowd the same fragment differently. A molecule that may lie on top of the layer takes almost no room, so one that evaporates slowly can pile up past a layer. A metal complex's saddle is raised as its reactants are, and any other by the mean of its two sides. There are no hydrogen bonds between unlike species, so NH3 and H2O are hindered too much. In 5678 of our rev-vdW-DF2 calculations of a fragment or a saddle in a layer of another, made after this rule was chosen, the mean rise was 0.52 eV, and 0.80 eV by this rule, whose mean error was 0.50 eV (77% of the rises' mean size). 40% of those layers were of O, CO, Cl or F, and 75% on pure metals. A full layer can jam, since a step's products need their whole size in it, which can give a false lack of growth. Growth can be very sensitive to those sizes: making one residue 7% smaller cut one cycle's a hundredfold, and giving fragments that differ only in H their own sizes, in place of one, moved some onsets by over 200 K, in several functionals alike. The model also assumes that H crowds only H, that bare metal atoms crowd only each other, that a co-reactant's own O, N, halogen, Si, B, Al or Zn species crowd only each other (but for O beside a halide or oxide precursor), and that all the rest crowd each other. In DFT's layers those groups do crowd each other. The assumption stands in for a real layer's defects and for reactions on top of it, so the groups' amounts can add up to more than a real face holds. One further run has a single group. Where a layer was calculated in two cells, and its lone fragment binds more strongly in the wider one than in the narrower, that gain is left out, as is any smaller repulsion."}, "checks_against_measurements": ["This model missed our pass mark against published processes (70% of each outcome right, and temperatures within 50 K, better than guessing their median and 75% in order). So did an earlier version, whose cases guided its changes. It ran at its own doses, on flat faces, and is fitted to no case, but wasn't built blind to any. Growth counted, self-limited or not, at any temperature that the paper tried, unless one foreign solid stayed favoured. The figures are rev-vdW-DF2's. Its new cases are too few for a pass. Of 6 processes that grew the metal, it grew it in 3, but all of those are just old cases with one more dose. In 6 that grew an oxide or a nitride, it grew no metal, but nothing else either. For 7 precursors, its temperatures of decomposition were a mean 219 K from the published ones (42% of the absolute temperature; +162 K with its sign), or 120 K (23%; +40 K) if their carbon can become graphite, against 85 K for guessing their median. Many of the published ones are only upper bounds, and one is disputed. On the old cases, which are no test of the changes, it grew the metal in 19 of the 24 that did (RPBE in 4, and rev-vdW-DF2 in 2 if every adsorbate crowds every other), and wrongly in 3 of the 11 that didn't. It was off by 78 K (16%; +58 K) in 18 lowest reported temperatures of growth, against 47 K for guessing, and by 267 K (50%; +255 K) in 8 of decomposition, or 126 K (24%; +37 K) with graphite, against 86 K. Temperatures outside 50 to 650 °C count as those ends, and without graphite 9 of the 15 precursors didn't decompose below 650 °C. Most of the processes that grew the metal burn the ligands of Ru, Rh or Ir, and none confirms the model's growth from a chloride, or of a silicide or an aluminide.", "Against the tabulated enthalpies of 26 whole reactions of 12 precursors (halides, carbonyls and RuO₄), for each molecule of precursor, the mean absolute error was 1.57 eV (47% of the mean size) in rev-vdW-DF2, 1.59 (47%) in r²SCAN+rVV10, 1.94 (57%) in optB88-vdW and 1.76 (52%) in RPBE. Every one was too far uphill in every method, so the methods' spread doesn't show this error. VASP repeated three of them in all but RPBE, and was a further 0.05 to 0.36 eV uphill (2% to 13% of the error). In rev-vdW-DF2, 93 differences between them of over 0.3 eV (5.1 on average) were 15% off, and 95% had the right sign. So rev-vdW-DF2 missed our pass mark (0.5 eV and 15%). For 3 that burn two precursors' ligands, the mean absolute error was 5.53 eV (8.9% of the mean size) in rev-vdW-DF2, 4.46 (7.1%) in r²SCAN+rVV10, 5.67 (9.1%) in optB88-vdW and 4.88 (7.8%) in RPBE. So rev-vdW-DF2 missed our pass mark (the same).", "Against 15 barriers of small molecules on Ru, Rh, Ir and NiAl, derived from measurements (three are those of functionals that match molecular beams, one of them RPBE), the mean absolute error was 0.41 eV (46% of the mean size) in rev-vdW-DF2, 0.50 (55%) in r²SCAN+rVV10, 0.35 (39%) in optB88-vdW and 0.16 (18%) in RPBE. On average rev-vdW-DF2 put the 7 from the gas 0.56 eV (77%) too low, the 5 splittings on the surface 0.29 eV (31%) too low and the 3 recombinations 0.28 eV (22%) too high. In rev-vdW-DF2, 29 differences between them of over 0.2 eV (0.87 on average) were 58% off, and 86% had the right sign. So rev-vdW-DF2 missed our pass mark (0.2 eV and 25%, with differences under 50% off and 85% right in sign). RPBE met it. Trends between faces are barely tested. No measured case had a halogen, a precursor or a large ligand, or was on Mo or a silicide.", "Against 9 binding energies of H, O and small molecules on Ru, Rh and Ir, derived from measurements, the mean absolute error was 0.33 eV (29% of the mean size) in rev-vdW-DF2, 0.49 (43%) in r²SCAN+rVV10, 0.33 (29%) in optB88-vdW and 0.29 (25%) in RPBE. In rev-vdW-DF2, all of them were too strong. RPBE's error is mostly that of NH₃ and two alkanes, which it binds too weakly or not at all. In rev-vdW-DF2, 7 differences between them of over 0.2 eV (0.61 on average) were 25% off, and 100% had the right sign. So rev-vdW-DF2 missed our pass mark (0.2 eV and 25%, with differences under 50% off and 85% right in sign). Trends between faces are barely tested. No measured case had a halogen, a precursor or a large ligand, or was on Mo or a compound."], "this_network": {"fragments": 87, "steps": {"with a saddle": 121, "with no saddle on their lowest proposed path": 2, "with an estimated top": 4}, "layers": 12}, "how_steps_are_given": "Each functional's list is the reaction energy and the barrier (electronic, in eV), and log10 of the rate constant per second at 200, 300 and 400 °C. All are for the bare face, and count from reactants that lie apart, so crowding changes them. A rate is the constant times each reactant's coverage, and a landing's is for one site at its dose's pressure. The bonds and the prefactor are rev-vdW-DF2's, and the prefactor goes with the electronic barrier at 300 °C. The lists of fastest steps rank only scissions, chosen transfers and desorption, and not additions or most other reverse steps, which may be faster.", "cycle": {"simulation": "rev-vdW-DF2's at 375 °C", "outcome": "self-limited growth", "its last cycle's balance for each Ru atom, to two figures, without traces but with side reactions, which an endless supply of gas can make huge": "Ru(CH2CHCH2)2(cod)(g) + 26 H2O(g) → Ru(s) + 12 CO2(g) + 1.9 CO(g) + 37 H2(g)", "route": "One closed route along that cycle's net flows, for one unit of Ru. Others run beside it, so its net reaction needn't be the balance.", "net": {"reaction": "Ru(CH2CHCH2)2(cod)(g) + 28 H2O(g) → Ru(s) + 14 CO2(g) + 39 H2(g)", "electronic energy, and free energy at 200, 300 and 400 °C with each gas at 1 bar, in eV": {"rev-vdW-DF2": [13.17, -6.5, -9.15, -11.91], "r²SCAN+rVV10": [16.31, -3.37, -6.02, -8.78], "optB88-vdW": [11.71, -7.96, -10.61, -13.37], "RPBE": [11.14, -8.53, -11.18, -13.94]}, "agreement": "The functionals agree on the sign at 300 °C, where they differ by up to 5.16 eV, or 56% of its mean size.", "by_other_methods": {"about": "Enthalpy at 298 K, partly from measurement. The gases and the solid's free atoms are in each method, in Gaussians, with rev-vdW-DF2's vibrations. The atoms condense by their elements' measured enthalpies of sublimation (CRC Handbook, 2000), and a compound forms from its elements in rev-vdW-DF2. It has no spin–orbit coupling, whose lowering of a heavy atom would put deposition further downhill. No rate or simulation uses it. Against the tabulated enthalpies of 12 reductions of gaseous halides and oxides by H₂, the mean absolute error was 0.46 eV (20% of the mean size) in ωB97M-V, 0.55 (23%) in ωB97M(2) and 0.35 (15%) in CCSD(T). So ωB97M-V missed our pass mark (0.5 eV and 15%). On the 26 reactions by which the slabs' methods were checked, the mean absolute error was 0.72 eV (21% of the mean size) in ωB97M-V, 0.85 (25%) in ωB97M(2) and 0.32 (9.4%) in CCSD(T). On the 3 that burn ligands, the mean absolute error was 1.68 eV (2.7% of the mean size) in ωB97M-V, 1.68 (2.7%) in ωB97M(2) and 0.32 (2.1%) in CCSD(T) (on the 1 that gave a value). No scored case had Rh or Ir.", "enthalpy_at_25_°C_eV": {"CCSD(T)": 11.82, "ωB97M-V": 11.33, "ωB97M(2)": 11.12}}}, "doses": [{"dose": "Ru(CH2CHCH2)2(cod)", "sum": "Ru(CH2CHCH2)2(cod)(g) → Ru(s) + 2 CCHCHC* + 9 H2(g) + 6 C*", "steps": [{"step": "Ru(CH2CHCH2)2(cod)(g) → Ru(CH2CHCH2)2(cod)*", "rev-vdW-DF2": [-1.47, 0.0, 3.7, 3.6, 3.6], "r²SCAN+rVV10": [-1.88, 0.0, 3.7, 3.6, 3.6], "optB88-vdW": [-1.45, 0.0, 3.7, 3.6, 3.6], "RPBE": [0.48, 0.48, -5.5, -4.6, -4.0]}, {"step": "Ru(CH2CHCH2)2(cod)* → Ru(CH2CHCH2)(CH2CHCH)(cod)* + H*", "rev-vdW-DF2": [-2.58, 0.21, 11.8, 12.0, 12.2], "r²SCAN+rVV10": [-2.92, 0.23, 11.6, 11.8, 12.0], "optB88-vdW": [-2.2, 0.25, 11.3, 11.6, 11.8], "RPBE": [-1.27, 0.24, 11.5, 11.7, 11.9], "bonds_at_the_saddle": "C–H 1.54 Å", "log10_prefactor": 13.8}, {"step": "Ru(CH2CHCH2)(CH2CHCH)(cod)* → Ru(CH2CHCH2)(cod)* + CH2CHCH*", "rev-vdW-DF2": [-0.14, 0.71, 6.0, 7.4, 8.3], "r²SCAN+rVV10": [-0.21, 0.73, 5.7, 7.2, 8.2], "optB88-vdW": [-0.05, 0.67, 6.4, 7.7, 8.6], "RPBE": [-0.31, 0.48, 8.5, 9.4, 10.1], "bonds_at_the_saddle": "Ru–C 2.96 Å", "log10_prefactor": 13.6}, {"step": "Ru(CH2CHCH2)(cod)* → Ru(cod)* + CH2CHCH2*", "rev-vdW-DF2": [-0.22, 0.23, 11.2, 11.7, 12.0], "r²SCAN+rVV10": [-0.25, 0.27, 10.8, 11.3, 11.7], "optB88-vdW": [-0.23, 0.16, 12.0, 12.3, 12.5], "RPBE": [-0.41, 0.08, 12.8, 13.0, 13.1], "bonds_at_the_saddle": "Ru–C 3.07 Å", "log10_prefactor": 13.7}, {"step": "Ru(cod)* → Ru(cyclo[CCH2CH2CHCHCH2CH2CH])* + H*", "rev-vdW-DF2": [-0.49, 0.21, 11.7, 11.9, 12.0], "r²SCAN+rVV10": [-0.56, 0.21, 11.7, 11.9, 12.0], "optB88-vdW": [-0.36, 0.32, 10.6, 11.0, 11.2], "RPBE": [-0.09, 0.35, 10.3, 10.7, 11.0], "bonds_at_the_saddle": "C–H 1.53 Å", "log10_prefactor": 13.7}, {"step": "Ru(cyclo[CCH2CH2CHCHCH2CH2CH])* → Ru* + cyclo[CCH2CH2CHCHCH2CH2CH]*", "note": "Its top isn't a converged saddle, but is held where a learned potential's was.", "rev-vdW-DF2": [-0.08, 1.02, 2.7, 4.5, 5.8], "r²SCAN+rVV10": [-0.18, 1.01, 2.8, 4.5, 5.8], "optB88-vdW": [0.08, 1.02, 2.7, 4.5, 5.8], "RPBE": [0.38, 1.38, -1.1, 1.3, 3.1], "log10_prefactor": 13.4}, {"step": "cyclo[CCH2CH2CHCHCH2CH2CH]* → cyclo[CCCH2CH2CHCHCH2CH2]* + H*", "rev-vdW-DF2": [-0.56, 0.07, 13.0, 13.1, 13.1], "r²SCAN+rVV10": [-0.59, 0.08, 13.0, 13.1, 13.1], "optB88-vdW": [-0.55, 0.08, 13.0, 13.1, 13.1], "RPBE": [-0.55, 0.06, 13.0, 13.1, 13.1], "bonds_at_the_saddle": "C–H 1.49 Å", "log10_prefactor": 13.7}, {"step": "cyclo[CCCH2CH2CHCHCH2CH2]* → cyclo[CCCH2CH2CHCHCH2CH]* + H*", "rev-vdW-DF2": [-0.34, 0.29, 11.2, 11.5, 11.8], "r²SCAN+rVV10": [-0.36, 0.3, 11.1, 11.4, 11.7], "optB88-vdW": [-0.2, 0.44, 9.6, 10.2, 10.7], "RPBE": [-0.14, 0.49, 9.1, 9.8, 10.3], "bonds_at_the_saddle": "C–H 1.57 Å", "log10_prefactor": 14.1}, {"step": "cyclo[CCCH2CH2CHCHCH2CH]* → cyclo[CCCH2CH2CCHCH2CH]* + H*", "rev-vdW-DF2": [-0.15, 0.31, 11.0, 11.4, 11.7], "r²SCAN+rVV10": [-0.15, 0.32, 10.8, 11.3, 11.6], "optB88-vdW": [-0.11, 0.34, 10.6, 11.1, 11.4], "RPBE": [-0.08, 0.37, 10.3, 10.9, 11.2], "bonds_at_the_saddle": "C–H 1.64 Å", "log10_prefactor": 14.1}, {"step": "cyclo[CCCH2CH2CCHCH2CH]* → cyclo[CCCH2CH2CCCH2CH]* + H*", "rev-vdW-DF2": [-0.38, 0.26, 11.3, 11.7, 11.9], "r²SCAN+rVV10": [-0.47, 0.22, 11.8, 12.1, 12.3], "optB88-vdW": [-0.32, 0.32, 10.7, 11.2, 11.5], "RPBE": [-0.32, 0.32, 10.8, 11.2, 11.5], "bonds_at_the_saddle": "C–H 1.50 Å", "log10_prefactor": 14.0}, {"step": "cyclo[CCCH2CH2CCCH2CH]* → CCH2CH2CCCH2CHC*", "rev-vdW-DF2": [-0.95, 0.44, 8.4, 9.2, 9.7], "r²SCAN+rVV10": [-1.05, 0.43, 8.5, 9.3, 9.8], "optB88-vdW": [-0.97, 0.46, 8.2, 9.0, 9.6], "RPBE": [-1.09, 0.41, 8.7, 9.4, 9.9], "bonds_at_the_saddle": "C–C 1.92 Å", "log10_prefactor": 13.0}, {"step": "CCH2CH2CCCH2CHC* → CCH2CH2CCCHCHC* + H*", "rev-vdW-DF2": [-0.16, 0.68, 7.8, 8.8, 9.5], "r²SCAN+rVV10": [-0.22, 0.69, 7.8, 8.8, 9.5], "optB88-vdW": [-0.06, 0.84, 6.2, 7.4, 8.4], "RPBE": [-0.02, 0.82, 6.4, 7.6, 8.5], "bonds_at_the_saddle": "C–H 1.55 Å", "log10_prefactor": 14.8}, {"step": "CCH2CH2CCCHCHC* → CCHCH2CCCHCHC* + H*", "rev-vdW-DF2": [-0.14, 0.5, 8.7, 9.5, 10.0], "r²SCAN+rVV10": [-0.2, 0.46, 9.1, 9.8, 10.3], "optB88-vdW": [-0.07, 0.58, 7.8, 8.8, 9.4], "RPBE": [0.02, 0.67, 6.9, 8.0, 8.7], "bonds_at_the_saddle": "C–H 1.56 Å", "log10_prefactor": 13.9}, {"step": "CCHCH2CCCHCHC* → CCH2CHC* + CCHCHC*", "rev-vdW-DF2": [-0.5, 0.86, 4.6, 6.2, 7.2], "r²SCAN+rVV10": [-0.59, 0.9, 4.2, 5.8, 6.9], "optB88-vdW": [-0.45, 0.92, 4.1, 5.7, 6.8], "RPBE": [-0.54, 0.88, 4.4, 6.0, 7.0], "bonds_at_the_saddle": "C–C 1.90 Å", "log10_prefactor": 13.7}, {"step": "CCH2CHC* → CCHCHC* + H*", "rev-vdW-DF2": [-0.41, 0.36, 10.3, 10.8, 11.1], "r²SCAN+rVV10": [-0.47, 0.34, 10.6, 11.0, 11.3], "optB88-vdW": [-0.33, 0.46, 9.3, 9.9, 10.4], "RPBE": [-0.29, 0.48, 9.1, 9.8, 10.3], "bonds_at_the_saddle": "C–H 1.50 Å", "log10_prefactor": 14.0}, {"step": "CH2CHCH2* → CH2CHCH* + H*", "rev-vdW-DF2": [-0.32, 0.31, 10.7, 11.1, 11.4], "r²SCAN+rVV10": [-0.4, 0.27, 11.1, 11.4, 11.7], "optB88-vdW": [-0.25, 0.38, 10.0, 10.5, 10.9], "RPBE": [-0.26, 0.36, 10.2, 10.7, 11.0], "bonds_at_the_saddle": "C–H 1.56 Å", "log10_prefactor": 13.8}, {"step": "CH2CHCH* → CH2CHC* + H*", "times": "2", "rev-vdW-DF2": [-0.35, 0.23, 11.4, 11.7, 11.9], "r²SCAN+rVV10": [-0.4, 0.23, 11.4, 11.7, 12.0], "optB88-vdW": [-0.33, 0.25, 11.2, 11.5, 11.8], "RPBE": [-0.34, 0.23, 11.4, 11.7, 11.9], "bonds_at_the_saddle": "C–H 1.57 Å", "log10_prefactor": 13.8}, {"step": "CH2CHC* → CHCHC* + H*", "times": "2", "rev-vdW-DF2": [-0.23, 0.33, 10.7, 11.1, 11.4], "r²SCAN+rVV10": [-0.26, 0.33, 10.7, 11.1, 11.4], "optB88-vdW": [-0.18, 0.38, 10.1, 10.7, 11.0], "RPBE": [-0.17, 0.38, 10.1, 10.7, 11.1], "bonds_at_the_saddle": "C–H 1.59 Å", "log10_prefactor": 14.0}, {"step": "CHCHC* → CCHC* + H*", "times": "2", "rev-vdW-DF2": [0.09, 0.65, 7.6, 8.6, 9.3], "r²SCAN+rVV10": [0.06, 0.66, 7.5, 8.5, 9.2], "optB88-vdW": [0.17, 0.73, 6.7, 7.9, 8.7], "RPBE": [0.14, 0.7, 7.0, 8.1, 8.9], "bonds_at_the_saddle": "C–H 1.67 Å", "log10_prefactor": 14.3}, {"step": "CCHC* → CHC* + C*", "times": "2", "rev-vdW-DF2": [-0.33, 0.91, 4.3, 5.9, 7.1], "r²SCAN+rVV10": [-0.47, 0.86, 4.7, 6.3, 7.4], "optB88-vdW": [-0.3, 0.95, 3.9, 5.6, 6.8], "RPBE": [-0.27, 0.96, 3.7, 5.5, 6.7], "bonds_at_the_saddle": "C–C 1.90 Å", "log10_prefactor": 13.9}, {"step": "CHC* → CH* + C*", "times": "2", "rev-vdW-DF2": [-0.3, 1.04, 2.1, 3.9, 5.3], "r²SCAN+rVV10": [-0.41, 1.07, 1.8, 3.7, 5.1], "optB88-vdW": [-0.32, 1.03, 2.2, 4.0, 5.4], "RPBE": [-0.26, 1.05, 2.0, 3.9, 5.2], "bonds_at_the_saddle": "C–C 2.12 Å", "log10_prefactor": 13.1}, {"step": "CH* → C* + H*", "times": "2", "rev-vdW-DF2": [0.05, 0.84, 5.2, 6.6, 7.6], "r²SCAN+rVV10": [-0.04, 0.82, 5.4, 6.8, 7.8], "optB88-vdW": [0.11, 0.9, 4.6, 6.1, 7.2], "RPBE": [0.12, 0.9, 4.7, 6.2, 7.2], "bonds_at_the_saddle": "C–H 1.62 Å", "log10_prefactor": 14.1}, {"step": "2 H* → H2*, with no saddle by assumption", "times": "9", "note": "Many starts of H2* fell apart as they relaxed on the learned potential PET-MAD, so the simulation lets it split and rejoin with no saddle, beside any path that has one. DFT didn't test that.", "reaction_energy_eV": {"rev-vdW-DF2": 0.71, "r²SCAN+rVV10": 0.77, "optB88-vdW": 0.67, "RPBE": 0.66}}, {"step": "H2* → H2(g)", "times": "9", "rev-vdW-DF2": [0.52, 0.52, 9.1, 9.9, 10.5], "r²SCAN+rVV10": [0.69, 0.69, 7.3, 8.5, 9.3], "optB88-vdW": [0.44, 0.44, 9.9, 10.6, 11.1], "RPBE": [0.28, 0.28, 11.6, 12.0, 12.3], "log10_prefactor": 14.5}, {"step": "Ru* → Ru(s)", "reaction_energy_eV": {"rev-vdW-DF2": -1.34, "r²SCAN+rVV10": -1.37, "optB88-vdW": -1.26, "RPBE": -1.24}}]}, {"dose": "H2O", "sum": "2 CCHCHC* + 28 H2O(g) + 6 C* → 14 CO2(g) + 30 H2(g)", "steps": [{"step": "CCHCHC* → CHCHC* + C*", "times": "2", "rev-vdW-DF2": [0.28, 1.3, -0.4, 1.9, 3.6], "r²SCAN+rVV10": [0.14, 1.3, -0.4, 2.0, 3.6], "optB88-vdW": [0.3, 1.33, -0.7, 1.7, 3.4], "RPBE": [0.34, 1.35, -1.0, 1.5, 3.2], "bonds_at_the_saddle": "C–C 2.00 Å", "log10_prefactor": 13.4}, {"step": "CHCHC* → CCHC* + H*", "times": "2", "values": "as above"}, {"step": "CCHC* → CHC* + C*", "times": "2", "values": "as above"}, {"step": "H2O(g) → H2O*", "times": "28", "rev-vdW-DF2": [-0.61, 0.0, 5.3, 5.2, 5.2], "r²SCAN+rVV10": [-0.74, 0.0, 5.3, 5.2, 5.2], "optB88-vdW": [-0.61, 0.0, 5.3, 5.2, 5.2], "RPBE": [-0.17, 0.0, 4.6, 4.5, 4.5]}, {"step": "CHC* → CH* + C*", "times": "2", "values": "as above"}, {"step": "CH* → C* + H*", "times": "2", "values": "as above"}, {"step": "2 H* → H2*, with no saddle by assumption", "times": "30", "values": "as above"}, {"step": "H2* → H2(g)", "times": "30", "values": "as above"}, {"step": "CO2* → CO2(g)", "times": "14", "rev-vdW-DF2": [0.5, 0.5, 10.9, 11.8, 12.4], "r²SCAN+rVV10": [0.74, 0.74, 8.3, 9.7, 10.6], "optB88-vdW": [0.45, 0.45, 11.4, 12.2, 12.8], "RPBE": [-0.37, 0.0, 13.0, 13.1, 13.1], "log10_prefactor": 16.2}, {"step": "H2O* + O* → 2 OH*", "times": "28", "rev-vdW-DF2": [0.2, 0.53, 7.3, 8.0, 8.6], "r²SCAN+rVV10": [0.18, 0.61, 6.5, 7.4, 8.0], "optB88-vdW": [0.21, 0.54, 7.2, 8.0, 8.6], "RPBE": [0.39, 0.57, 6.9, 7.7, 8.3], "bonds_at_the_saddle": "O–H 1.30 Å, H–O 1.16 Å", "log10_prefactor": 12.7}, {"step": "OH* → H* + O*", "times": "56", "rev-vdW-DF2": [-0.73, 0.91, 4.6, 6.1, 7.1], "r²SCAN+rVV10": [-0.81, 0.96, 4.0, 5.6, 6.7], "optB88-vdW": [-0.7, 0.94, 4.3, 5.8, 6.8], "RPBE": [-0.67, 0.95, 4.2, 5.7, 6.8], "bonds_at_the_saddle": "O–H 1.33 Å", "log10_prefactor": 14.1}, {"step": "C* + O* → CO*", "times": "14", "rev-vdW-DF2": [0.25, 2.28, -10.4, -6.1, -3.2], "r²SCAN+rVV10": [0.44, 2.51, -12.7, -8.1, -4.8], "optB88-vdW": [0.18, 2.3, -10.6, -6.3, -3.3], "RPBE": [-0.21, 2.21, -9.6, -5.5, -2.6], "bonds_at_the_saddle": "C–O 1.77 Å", "log10_prefactor": 13.9}, {"step": "CO* + O* → CO2*", "times": "14", "rev-vdW-DF2": [1.39, 1.67, -4.9, -1.8, 0.4], "r²SCAN+rVV10": [1.45, 1.85, -6.7, -3.3, -0.9], "optB88-vdW": [1.46, 1.68, -5.0, -1.9, 0.3], "RPBE": [1.5, 1.68, -4.9, -1.8, 0.3], "bonds_at_the_saddle": "O–C 1.69 Å", "log10_prefactor": 12.9}]}]}, "competing_reactions": {"fastest_steps_of_each_reactant_and_ligand": {"Ru(CH2CHCH2)2(cod)*": [{"step": "Ru(CH2CHCH2)2(cod)* → Ru(CH2CHCH2)(CH2CCH2)(cod)* + H*", "rev-vdW-DF2": [-2.12, 0.35, 11.9, 12.1, 12.3], "r²SCAN+rVV10": [-2.43, 0.32, 12.2, 12.4, 12.5], "optB88-vdW": [-1.65, 0.52, 10.1, 10.6, 11.0], "RPBE": [-0.76, 1.12, 3.8, 5.4, 6.5], "bonds_at_the_saddle": "C–H 1.38 Å", "log10_prefactor": 15.2}, {"step": "Ru(CH2CHCH2)2(cod)* → Ru(CH2CHCH2)(CH2CHCH)(cod)* + H*", "values": "as above"}, {"step": "Ru(CH2CHCH2)2(cod)* → Ru(CH2CHCH2)(cod)* + CH2CHCH2*", "note": "Its top isn't a converged saddle, but is held where a learned potential's was.", "rev-vdW-DF2": [-2.39, 0.43, 9.5, 10.2, 10.7], "r²SCAN+rVV10": [-2.73, 0.46, 9.3, 10.0, 10.5], "optB88-vdW": [-2.0, 0.44, 9.5, 10.2, 10.7], "RPBE": [-1.31, 0.44, 9.5, 10.2, 10.7], "log10_prefactor": 14.0}, {"step": "Ru(CH2CHCH2)2(cod)* → Ru(CH2CHCH2)2(cod)(g)", "rev-vdW-DF2": [1.47, 1.47, 1.4, 4.2, 6.1], "r²SCAN+rVV10": [1.88, 1.88, -3.0, 0.6, 3.0], "optB88-vdW": [1.45, 1.45, 1.6, 4.3, 6.2], "RPBE": [-0.48, 0.0, 13.0, 13.1, 13.1], "log10_prefactor": 17.1}], "H2O*": [{"step": "H2O* → H2O(g)", "rev-vdW-DF2": [0.61, 0.61, 9.0, 9.9, 10.6], "r²SCAN+rVV10": [0.74, 0.74, 7.6, 8.8, 9.6], "optB88-vdW": [0.61, 0.61, 9.0, 10.0, 10.6], "RPBE": [0.17, 0.17, 13.0, 13.1, 13.1], "log10_prefactor": 15.3}, {"step": "H2O* + O* → 2 OH*", "values": "as above"}, {"step": "H2O* → OH* + H*", "rev-vdW-DF2": [-0.53, 0.81, 5.6, 6.7, 7.6], "r²SCAN+rVV10": [-0.62, 0.87, 4.9, 6.2, 7.1], "optB88-vdW": [-0.49, 0.84, 5.3, 6.5, 7.3], "RPBE": [-0.28, 0.89, 4.7, 6.0, 6.9], "bonds_at_the_saddle": "O–H 1.45 Å", "log10_prefactor": 13.8}], "CH2CHCH2*": [{"step": "CH2CHCH2* → CH2CHCH* + H*", "values": "as above"}, {"step": "CH2CHCH2* → CH2CCH2* + H*", "rev-vdW-DF2": [-0.11, 0.4, 9.6, 10.3, 10.7], "r²SCAN+rVV10": [-0.1, 0.45, 9.2, 9.9, 10.4], "optB88-vdW": [-0.12, 0.36, 10.1, 10.7, 11.1], "RPBE": [-0.14, 0.32, 10.5, 11.0, 11.3], "bonds_at_the_saddle": "C–H 1.62 Å", "log10_prefactor": 13.8}], "cod*": [{"step": "cod* → cyclo[CCH2CH2CHCHCH2CH2CH]* + H*", "rev-vdW-DF2": [-0.43, 0.15, 12.5, 12.6, 12.7], "r²SCAN+rVV10": [-0.47, 0.15, 12.5, 12.6, 12.7], "optB88-vdW": [-0.38, 0.2, 12.0, 12.2, 12.4], "RPBE": [-0.34, 0.22, 11.8, 12.0, 12.2], "bonds_at_the_saddle": "C–H 1.54 Å", "log10_prefactor": 14.0}, {"step": "cod* → cod(g)", "rev-vdW-DF2": [2.36, 2.36, -7.3, -2.7, 0.5], "r²SCAN+rVV10": [2.85, 2.85, -12.5, -7.0, -3.1], "optB88-vdW": [2.04, 2.04, -3.9, 0.2, 3.0], "RPBE": [0.11, 0.11, 13.0, 13.1, 13.1], "log10_prefactor": 18.1}]}, "the_precursor_alone": {"about": "One dose and purge of the precursor on the clean face at 400 °C, in rev-vdW-DF2's simulation.", "gases_given_off_less_taken_up_per_nm2": {"H2(g)": 9.4, "Ru(CH2CHCH2)2(cod)(g)": -1.2}, "left_on_each_nm2": {"CCHCHC*": 4.4}, "one_of_its_routes": "Ru(CH2CHCH2)2(cod)(g) → Ru(s) + 7/2 CCHCHC* + 15/2 H2(g)", "steps": [{"step": "Ru(CH2CHCH2)2(cod)(g) → Ru(CH2CHCH2)2(cod)*", "values": "as above"}, {"step": "Ru(CH2CHCH2)2(cod)* → Ru(CH2CHCH2)(CH2CCH2)(cod)* + H*", "times": "1/2", "values": "as above"}, {"step": "Ru(CH2CHCH2)2(cod)* → Ru(CH2CHCH2)(CH2CHCH)(cod)* + H*", "times": "1/2", "values": "as above"}, {"step": "Ru(CH2CHCH2)(CH2CCH2)(cod)* → Ru(CH2CHCH2)(cod)* + CH2CCH2*", "times": "1/2", "rev-vdW-DF2": [-0.38, 0.45, 7.4, 8.4, 9.1], "r²SCAN+rVV10": [-0.39, 0.52, 6.7, 7.8, 8.6], "optB88-vdW": [-0.46, 0.32, 8.9, 9.6, 10.1], "RPBE": [-0.69, 0.3, 9.0, 9.7, 10.2], "bonds_at_the_saddle": "Ru–C 3.10 Å", "log10_prefactor": 12.4}, {"step": "Ru(CH2CHCH2)(CH2CHCH)(cod)* → Ru(CH2CHCH2)(cod)* + CH2CHCH*", "times": "1/2", "values": "as above"}, {"step": "Ru(CH2CHCH2)(cod)* → Ru(cod)* + CH2CHCH2*", "values": "as above"}, {"step": "Ru(cod)* → Ru(cyclo[CCH2CH2CHCHCH2CH2CH])* + H*", "values": "as above"}, {"step": "Ru(cyclo[CCH2CH2CHCHCH2CH2CH])* → Ru* + cyclo[CCH2CH2CHCHCH2CH2CH]*", "values": "as above"}, {"step": "cyclo[CCH2CH2CHCHCH2CH2CH]* → cyclo[CCCH2CH2CHCHCH2CH2]* + H*", "values": "as above"}, {"step": "cyclo[CCCH2CH2CHCHCH2CH2]* → cyclo[CCCH2CH2CHCHCH2CH]* + H*", "values": "as above"}, {"step": "cyclo[CCCH2CH2CHCHCH2CH]* → cyclo[CCCH2CH2CCHCH2CH]* + H*", "values": "as above"}, {"step": "cyclo[CCCH2CH2CCHCH2CH]* → cyclo[CCCH2CH2CCCH2CH]* + H*", "values": "as above"}, {"step": "cyclo[CCCH2CH2CCCH2CH]* → CCH2CH2CCCH2CHC*", "values": "as above"}, {"step": "CCH2CH2CCCH2CHC* → CCH2CH2CCCHCHC* + H*", "values": "as above"}, {"step": "CCH2CH2CCCHCHC* → CCHCH2CCCHCHC* + H*", "values": "as above"}, {"step": "CCHCH2CCCHCHC* → CCH2CHC* + CCHCHC*", "values": "as above"}, {"step": "CCH2CHC* → CCHCHC* + H*", "values": "as above"}, {"step": "CH2CHCH2* → CH2CHCH* + H*", "values": "as above"}, {"step": "CH2CCH2* → CH2CCH* + H*", "times": "1/2", "rev-vdW-DF2": [-0.5, 0.41, 9.6, 10.2, 10.7], "r²SCAN+rVV10": [-0.56, 0.44, 9.4, 10.0, 10.5], "optB88-vdW": [-0.38, 0.46, 9.1, 9.8, 10.3], "RPBE": [-0.44, 0.44, 9.3, 10.0, 10.4], "bonds_at_the_saddle": "C–H 1.62 Å", "log10_prefactor": 13.8}, {"step": "CH2CHCH* → CH2CHC* + H*", "times": "3/2", "values": "as above"}, {"step": "CH2CCH* → CH2C* + CH*", "times": "1/2", "rev-vdW-DF2": [-0.5, 0.78, 4.8, 6.2, 7.2], "r²SCAN+rVV10": [-0.6, 0.8, 4.5, 6.0, 7.0], "optB88-vdW": [-0.54, 0.76, 5.0, 6.4, 7.4], "RPBE": [-0.48, 0.77, 4.9, 6.3, 7.3], "bonds_at_the_saddle": "C–C 2.04 Å", "log10_prefactor": 13.1}, {"step": "CH2CHC* → CHCHC* + H*", "times": "3/2", "values": "as above"}, {"step": "CH2C* → CHC* + H*", "times": "1/2", "rev-vdW-DF2": [-0.1, 0.81, 6.2, 7.5, 8.4], "r²SCAN+rVV10": [-0.18, 0.77, 6.6, 7.8, 8.7], "optB88-vdW": [0.03, 0.94, 4.8, 6.3, 7.4], "RPBE": [0.05, 0.93, 4.9, 6.4, 7.4], "bonds_at_the_saddle": "C–H 1.48 Å", "log10_prefactor": 14.6}, {"step": "CHC* → CH* + C*", "times": "1/2", "values": "as above"}, {"step": "CH* → C* + H*", "values": "as above"}, {"step": "CHCHC* + C* → CCHCHC*", "times": "3/2", "rev-vdW-DF2": [-0.28, 1.02, 2.0, 3.9, 5.3], "r²SCAN+rVV10": [-0.14, 1.16, 0.5, 2.7, 4.2], "optB88-vdW": [-0.3, 1.04, 1.8, 3.8, 5.1], "RPBE": [-0.34, 1.01, 2.1, 4.0, 5.4], "bonds_at_the_saddle": "C–C 2.00 Å", "log10_prefactor": 12.9}, {"step": "2 H* → H2*, with no saddle by assumption", "times": "15/2", "values": "as above"}, {"step": "H2* → H2(g)", "times": "15/2", "values": "as above"}, {"step": "Ru* → Ru(s)", "values": "as above"}]}, "by_thermodynamics": {"about": "Each reactant's most favourable overall reaction by itself or with the film, whatever its rate, among the calculated solids and this network's gases, by rev-vdW-DF2's free energy at 300 °C.", "Ru(CH2CHCH2)2(cod)": {"reaction": "Ru(CH2CHCH2)2(cod)(g) → Ru(s) + 17/2 C(s) + 11/2 CH4(g)", "electronic energy, and free energy at 200, 300 and 400 °C with each gas at 1 bar, in eV": {"rev-vdW-DF2": [-6.22, -9.61, -10.24, -10.86], "r²SCAN+rVV10": [-6.38, -9.77, -10.4, -11.01], "optB88-vdW": [-6.31, -9.7, -10.33, -10.94], "RPBE": [-6.24, -9.63, -10.26, -10.87]}, "agreement": "The functionals agree on the sign at 300 °C, where they differ by up to 0.16 eV, or 2% of its mean size."}, "H2O": "none"}, "decomposition_in_the_gas": {"method": "Single points in Gaussian bases in our DFT code, on PBE0-D3(BJ) structures, for the single steps that a search with the learned potential OrbMol-v2 found likeliest. Saddles have transition-state theory's rates, and bonds that break without one a ceiling, from rejoining at every collision. The rates are for 10 Pa of the vapour in 100 Pa of N2, and are forward ones alone, so less is lost where the products rejoin. Surfaces, chains and routes of several steps aren't counted, and can be far faster. Against 5 measured rates of silanes' and aluminium alkyls' eliminations at high pressure, the rates were off by a mean factor of 18.1 in ωB97M-V, 19.8 in PBE0-D3(BJ) and 86.0 in r²SCAN-D4. As free-energy barriers, in ωB97M-V, 8 differences between them of over 0.2 eV (0.68 on average) were 29% off, and 100% had the right sign. So ωB97M-V missed our pass mark (tenfold, with differences under 50% off and 85% right in sign). No transition metal's rate was checked, nor the slowing at low pressure. These rates aren't in the simulation.", "Ru(CH2CHCH2)2(cod)": {"fastest_at_400_°C": "Ru(CH2CHCH2)2(cod) → Ru(CH2CHCH2)2 + cod", "doubts": ["A cyclic diene can pass its hydrogens to the metal and on to another ligand, or lose them as H2, in several steps, which the total lacks.", "Some of these results are doubtful; see the notes after them."], "log10 of a ceiling on the calculated channels' forward rate per second at 200, 300 and 400 °C": {"ωB97M-V": [-3.5, 0.9, 3.9], "PBE0-D3(BJ)": [-3.3, 1.1, 4.2], "r²SCAN-D4": [-2.5, 1.7, 4.6], "ωB97M(2)": [-7.9, -2.9, 0.6], "CCSD(T)": [-6.0, -1.3, 2.0]}, "notes_on_the_results": {"doubts": ["ωB97M-V's energy of Ru(CH2CHCH2)2(cod) → Ru(CH2CHCH2)2 + cod is 29 kJ/mol below CCSD(T)'s 273 (both electronic), so the main value is unsure.", "The energy of Ru(CH2CHCH2)2(cod) → Ru(CH2CHCH2)2 + cod by ωB97M(2) lies 37 kJ/mol outside the other functionals' 244 to 254 (all electronic). Either side may be wrong."]}}, "H2O": {"fastest_at_400_°C": "H2O → OH + H", "log10 of a ceiling on the calculated channels' forward rate per second at 200, 300 and 400 °C": {"ωB97M-V": [-45.4, -36.0, -29.4], "PBE0-D3(BJ)": [-44.1, -35.0, -28.5], "r²SCAN-D4": [-44.1, -34.9, -28.5], "ωB97M(2)": [-45.7, -36.3, -29.6], "CCSD(T)": [-45.7, -36.3, -29.6]}}}}, "simulated_growth": {"about": "Simulated every 25 °C. Growth is the metal's atoms a nm² in the last cycle, and counts from 0.15. It's unlimited, as in chemical vapour deposition, if it's over 30 or if a dose of the precursor by itself still deposits over a quarter as much after 200 to 1,900 s of it, on the shared steps, which lack any traps or routes that this cycle's add. That deposit may then still be changing, by tenfold or more. What one reactant deposits otherwise is named at about that share, and etching is a net loss of the metal. Such rates assume an endless supply of gas. Self-limited growth needn't be saturated, since the cycle may clear the residues that stop a reactant by itself. A window is where growth is self-limited, the metal's share of the deposit is within 9 at.% of the film's, the precursor doesn't go on depositing with its residues, and no foreign solid is named. One is named only if it's favoured at the end of every dose (in unlimited growth, of the precursor's), among the elements and the incomplete set of compounds, nearly all binary, that were calculated. The face also has to hold over one atom a nm² of each of its foreign elements, even if only in whole ligands, so a solid may be favoured within a window too. Of several, the one that gains most for each of its atoms is named, though another may be more stable. Where the cycles swing, and no solid passes that test in all of them, one that passes it in over half of them is named. All four functionals put every checked deposition from a halide, a carbonyl or RuO4 too far uphill, by about half of its enthalpy's mean size, so a lack of growth, or etching, may be false even where they agree.", "doubt": "The precursor's carbon has no sink in the model's main runs, so any that stays shuts the face, and limits the growth by assumption. A lack of deposition by the precursor alone, or a window's upper end, is therefore no sign that it's stable. In the other limit, if its carbon can also become graphite with no barrier, which may be too easy, the precursor alone first goes on depositing at 350 °C in rev-vdW-DF2. Only bare C atoms and chains become graphite, so any other fragments can jam the face, and delay that by over 100 K. Whether rev-vdW-DF2 has a window rests on which adsorbates are assumed to crowd each other.", "rev-vdW-DF2": {"outcomes": {"50 to 300 °C": "no growth of Ru, with solid C favoured", "325 to 650 °C": "self-limited growth"}, "°C": [100, 150, 200, 250, 300, 350, 400], "Ru in a cycle": [0, 0, 0, 0, 0, 1.3, 1.4], "Ru from the precursor alone, with no sink for its carbon": [0, 0, 0, 0, 0, 0, 0], "Ru from the precursor alone, if its residues can form solids, and its carbon graphite, with no barrier": [0.02, 0, 0, 0, 0, 2.2, 2.2], "where_the_layer_swings_from_cycle_to_cycle_so_that_the_last_ones'_mean_is_given": "325 °C", "C left in broken ligands by its first dose": [15, 17, 17, 18, 18, 18, 18], "at_300_°C_where_the_cycles_give_no_growth": {"left_on_each_nm2": {"O*": 14, "CCHCHC*": 4.4}, "most_limiting_step": "CCHCHC* → CHCHC* + C*, in the dose and purge of H2O. Its barrier on the bare face is 1.30 eV. Made ten times faster both ways, it raises the growth a few cycles later from 0.00044 to 0.49, the most of 37 tried that pile up no residue. Over the last 20 of 200 more cycles the mean growth is 0.49 with that haste, and 0.00044 without."}}, "r²SCAN+rVV10": {"outcomes": {"50 to 350 °C": "no growth of Ru, with solid C favoured", "375 to 650 °C": "self-limited growth"}, "°C": [100, 150, 200, 250, 300, 350, 400], "Ru in a cycle": [0, 0, 0, 0, 0, 0, 1.3], "Ru from the precursor alone, with no sink for its carbon": [0, 0, 0, 0, 0, 0, 0], "Ru from the precursor alone, if its residues can form solids, and its carbon graphite, with no barrier": [0.0094, 0, 0, 0, 0, 0, 2.2], "C left in broken ligands by its first dose": [15, 17, 17, 17, 18, 18, 18], "at_350_°C_where_the_cycles_give_no_growth": {"left_on_each_nm2": {"O*": 15, "CCHCHC*": 4.4}, "most_limiting_step": "CCHCHC* → CHCHC* + C*, in the dose and purge of H2O. Its barrier on the bare face is 1.30 eV. Made ten times faster both ways, it raises the growth a few cycles later from 0.0023 to 1.2, the most of 37 tried that pile up no residue. Over the last 20 of 200 more cycles the mean growth is 1.2 with that haste, and 0.0023 without."}}, "optB88-vdW": {"outcomes": {"50 to 300 °C": "no growth of Ru, with solid C favoured", "325 to 375 °C": "self-limited growth, with solid RuO2 favoured", "400 to 650 °C": "self-limited growth"}, "°C": [100, 150, 200, 250, 300, 350, 400], "Ru in a cycle": [0, 0, 0, 0, 0, 1.3, 1.4], "Ru from the precursor alone, with no sink for its carbon": [0, 0, 0, 0, 0, 0, 0], "Ru from the precursor alone, if its residues can form solids, and its carbon graphite, with no barrier": [0, 0, 0, 0, 0, 2.2, 2.3], "C left in broken ligands by its first dose": [16, 17, 17, 18, 18, 18, 18], "at_300_°C_where_the_cycles_give_no_growth": {"left_on_each_nm2": {"O*": 14, "CCHCHC*": 4.4}, "most_limiting_step": "CCHCHC* → CHCHC* + C*, in the dose and purge of H2O. Its barrier on the bare face is 1.33 eV. Made ten times faster both ways, it raises the growth a few cycles later from 0.0034 to 0.35, the most of 41 tried that pile up no residue. Over the last 20 of 200 more cycles the mean growth is 0.35 with that haste, and 0.0034 without."}}, "RPBE": {"outcomes": {"50 to 650 °C": "no growth of Ru"}, "°C": [100, 150, 200, 250, 300, 350, 400], "Ru in a cycle": [0, 0, 0, 0, 0, 0, 0], "Ru from the precursor alone, with no sink for its carbon": [0, 0, 0, 0, 0, 0, 0], "Ru from the precursor alone, if its residues can form solids, and its carbon graphite, with no barrier": [0, 0, 0, 0, 0, 0, 0], "C left in broken ligands by its first dose": [0, 0, 0, 0, 0, 0, 0], "at_400_°C_where_the_cycles_give_no_growth": {"left_on_each_nm2": {"O*": 12}, "most_limiting_step": "Ru(CH2CHCH2)2(cod)* → Ru(CH2CHCH2)(CH2CHCH)(cod)* + H*, in the dose and purge of Ru(CH2CHCH2)2(cod). Its barrier on the bare face is 0.24 eV. Made ten times faster both ways, it raises the growth a few cycles later from 0.0002 to 0.0013, the most of 46 tried that pile up no residue. Over the last 20 of 200 more cycles the mean growth is 0.0013 with that haste, and 0.0002 without."}}, "rev-vdW-DF2, if every adsorbate crowds every other": {"50 to 425 °C": "no growth of Ru, with solid C favoured", "450 to 500 °C": "self-limited growth, with solid C favoured", "525 to 575 °C": "no growth of Ru, with solid RuO2 favoured", "600 to 650 °C": "no growth of Ru"}}, "one_simulated_cycle": {"about": "Cycle 4 of rev-vdW-DF2's simulation at 375 °C, on each nm². Only the largest amounts are given.", "doses": [{"dose": "Ru(CH2CHCH2)2(cod)", "gases_given_off_less_taken_up": {"H2(g)": 11, "CO2(g)": 3.1, "CO(g)": 2.2, "Ru(CH2CHCH2)2(cod)(g)": -1.3, "H2O(g)": 0.19}, "left_after_its_purge": {"O*": 5.4, "CCHCHC*": 2.9, "C*": 1.4}}, {"dose": "H2O", "gases_given_off_less_taken_up": {"H2(g)": 37, "H2O(g)": -34, "CO2(g)": 12, "CO(g)": 0.35}, "left_after_its_purge": {"O*": 14}}]}, "simulated_window_up_to_400_°C": {"rev-vdW-DF2": "325 to 400 °C", "r²SCAN+rVV10": "375 to 400 °C", "optB88-vdW": "400 °C", "RPBE": "none", "agreement": "The functionals disagree on whether there is one.", "rev-vdW-DF2, if every adsorbate crowds every other": "none", "what the precursor's own deposition leaves of each window if its carbon can also become graphite with no barrier": {"rev-vdW-DF2": "325 °C", "r²SCAN+rVV10": "none", "optB88-vdW": "none"}, "caveat": "Within rev-vdW-DF2's window, a long dose of the precursor by itself favours solid C. It might go on decomposing on that solid, which the model can't show, so a real window may end far lower.", "solids_within_a_cycle": "At 375 °C rev-vdW-DF2 favours solid C after Ru(CH2CHCH2)2(cod), by 0.53 eV an atom; and RuO2 after H2O, by 0.20 eV an atom. The model keeps such atoms on top, for another dose to remove, so a real film may be less pure, or that solid.", "self-limited growth, without the window's other conditions": {"rev-vdW-DF2": "325 to 400 °C", "r²SCAN+rVV10": "375 to 400 °C", "optB88-vdW": "325 to 400 °C", "RPBE": "none"}}}